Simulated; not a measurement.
{"formula": "BeSiAsP", "space_group": "I2_12_12_1", "property": "surface energy and band edges", "of": {"face": "(0 1 1)", "termination": "half a plane of As, with Be at 0.56 Å beneath it as cut"}, "method": {"name": "r²SCAN on a slab, with HSE06 for the band edges that are marked so", "program": "dft", "known_error": "In our tests on ten faces, ionisation energies were on average 0.4 eV off in HSE06 and 0.8 in r²SCAN, and up to 1.1 and 1.7 too low (MgO), and seven faces' affinities 0.3 and 0.4 eV off on average, and up to 0.9 and 1.2; the surface energy is untested."}, "notes": ["The band edges are the crystal's own, and leave out the face's states in the gap.", "The cut leaves half of one plane on each side, and a face that ends in a whole plane can have very different values.", "The cut breaks 6.6 Be–P (2.19 Å), 3.3 Be–As (2.24 Å) and 3.3 Si–As (2.34 Å) bonds per nm², for the two new faces together.", "The slab is bare and stoichiometric. A learned potential (PET-OMat) chose its cut and starting positions, from which r²SCAN relaxed it, with its middle held. A reconstruction may have been missed.", "The remaining notes are on the crystal's structure and ground state.", "The gap in r²SCAN is typically 20 to 30% too narrow, by our tests."], "caution": "Some of these results are doubtful; see the notes after them.", "values": {"surface_energy_J_per_m2": 1.27, "ionisation_energy_eV": 4.98, "electron_affinity_eV": 3.82, "ionisation_energy_hse06_eV": 5.19, "electron_affinity_hse06_eV": 3.66, "gap_at_face_eV": 0.9, "empty_surface_states_below_conduction_bottom_eV": 0.26, "tensile_surface_stress_averaged_over_directions_N_per_m": 3.0, "outer_atoms_move_out_from_slab_middle_A": {"As": -0.13}}, "structure": {"cell": {"a": 5.221, "b": 5.233, "c": 10.416}, "sites": [["Be", "4c", 0, 0.25, 0.119], ["Si", "4c", 0, 0.25, 0.6213], ["As", "4a", 0.7692, 0, 0.25], ["P", "4b", 0.25, 0.0107, 0]], "relaxed_in": "r²SCAN", "starting_structure": "a calculated one from the Open Quantum Materials Database", "slab": {"atoms": 80, "thickness_A": 23.4, "surface_cell": {"a": 5.22, "b": 11.66, "gamma": 90.0}}}, "ground_state": {"method": "r²SCAN", "program": "dft", "energy_above_hull_meV_per_atom": 8, "magnetic_order": "none"}, "notes_on_the_results": {"notes": ["Relaxing forms new Be–Si bonds of 2.39 Å.", "It moves Be atoms by up to 1.2 Å, so the values are of a face that has rearranged, and may no longer end as it was cut.", "Another cut of this face gives 1.42 J/m², as the mean of its two sides.", "Another cut of this face gives 1.25 J/m², as the mean of its two sides."]}, "run_times": {"this_property": ["The learned potential PET-OMat, first guess at the structure, which DFT may not use (8 atoms): 10 s on 4 vCPUs (Intel Xeon).", "The learned potential PET-OMat, screening and relaxations of candidate slabs, 3 runs (at most 128 atoms): from 44 s (1 face) to 3.3 min (14 faces) on 16 vCPUs (AMD EPYC), summing to 5.1 min.", "r²SCAN single point, 27 runs: from 8 s (24 atoms, 16 k-points, cell with vacuum) to 2.6 min (80 atoms, 54 k-points, cell with vacuum) on 16 vCPUs (AMD EPYC), summing to 19 min.", "r²SCAN single point, 8 runs: from 8 s (8 atoms, 96 k-points) to 30 s (16 atoms, 144 k-points) on 4 vCPUs (AMD EPYC), summing to 2.1 min.", "r²SCAN relaxation in a fixed cell, 11 runs (cell with vacuum): from 16 s (24 atoms, 9 k-points, 6 steps) to 94 s (40 atoms, 42 k-points, 7 steps) on 16 vCPUs (AMD EPYC), summing to 7.2 min.", "r²SCAN single point with band energies, 4 runs (cell with vacuum): from 51 s (40 atoms, 25 k-points, bands at 20 k-points) to 92 s (80 atoms, 18 k-points, bands at 18 k-points) on 16 vCPUs (AMD EPYC), summing to 5.2 min.", "r²SCAN single point with band energies, 2 runs (8 atoms, bands at 1 k-point): 6 s (48 k-points) and 8 s (5×5×5 k-mesh) on 4 vCPUs (AMD EPYC).", "HSE06 single point with band energies, 2 runs (8 atoms, 5×5×5 k-mesh): 11 s (bands at 1 k-point) and 13 s (bands at 2 k-points) on 16 vCPUs (AMD EPYC).", "HSE06 single point, 5 runs (cell with vacuum): from 27 s (24 atoms, 9 k-points) to 2.2 min (48 atoms, 8 k-points) on 16 vCPUs (AMD EPYC), summing to 6.5 min.", "Together these used 12 vCPU-hours.", "These runs were for 6 cuts of its faces together."]}}